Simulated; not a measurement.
{"formula": "HgAsP", "space_group": "Cm", "property": "electric field gradients and quadrupole couplings", "method": {"name": "r²SCAN+rVV10", "program": "dft", "known_error": "These runs use's own PAW data, which differ from the ground state's."}, "notes": ["The gradients are for atoms at rest. Vzz is the tensor's principal value of largest size. A coupling is the size of eQVzz/h, for the isotope's tabulated quadrupole moment Q (Stone, IAEA, INDC(NDS)-0833, 2021).", "Spin–orbit coupling is left out, which can move the gradients at and beside Hg. In our tests it moved some heavy elements' by next to nothing, and Bi's in Bi₂Se₃ by over half.", "We haven't compared a gradient at Hg with measurement, so the known error doesn't cover it."], "caution": "Some of these results are doubtful; see the notes after them.", "values": {"sites": {"Hg": {"Vzz_1e21_V_per_m2": -67.5, "asymmetry": 0.16, "Vzz_axis": "along its bonds to As and P", "isotope": "201Hg", "quadrupole_coupling_size_MHz": 631, "highest_NQR_line_MHz": 317}, "As": {"Vzz_1e21_V_per_m2": -11.2, "asymmetry": 0.62, "isotope": "75As", "quadrupole_coupling_size_MHz": 84.2, "highest_NQR_line_MHz": 44.7}, "P": {"Vzz_1e21_V_per_m2": -4.85, "asymmetry": 0.6}}}, "structure": {"cell": {"a": 8.132, "b": 3.441, "c": 5.045, "beta": 104.61}, "sites": [["Hg", "2a", 0, 0, 0], ["As", "2a", 0.284, 0, 0.3745], ["P", "2a", 0.7225, 0, 0.6475]], "relaxed_in": "r²SCAN+rVV10", "starting_structure": "a calculated one from the Alexandria database"}, "ground_state": {"method": "r²SCAN+rVV10", "program": "dft", "energy_above_hull_meV_per_atom": 41, "magnetic_order": "none"}, "notes_on_the_results": {"notes": ["At As and P, a coarser mesh of k-points may change the gradient by up to a quarter, or by 0.04 × 10²¹ V/m² where it is small."]}, "run_times": {"this_property": ["r²SCAN+rVV10 single point with electric field gradients (3 atoms, 15,552 k-points): 1.9 min on 16 vCPUs (Intel Xeon).", "r²SCAN+rVV10 single point with electric field gradients on a coarser k-mesh as a check (3 atoms, 6,480 k-points): 74 s on 4 vCPUs (Intel Xeon).", "Together these used 36 vCPU-minutes."]}}